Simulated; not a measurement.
{"formula": "C4H10Al3FNO13P3", "space_group": "P-1", "property": "band gap", "method": {"name": "HSE06, without phonons or spin–orbit coupling, but for the values that name the coupling", "program": "dft"}, "notes": ["Coordinates of k are in the reciprocal axes of the conventional cell."], "caution": "The crystal's structure or ground state is in some doubt; see the notes after the results.", "structure": {"cell": {"a": 9.072, "b": 9.18, "c": 9.276, "alpha": 85.41, "beta": 75.69, "gamma": 89.42}, "sites": [["N", "2i", 0.1489, 0.286, 0.0228], ["H", "2i", 0.0596, 0.7949, -0.0052], ["H", "2i", 0.0028, 0.3696, 0.8908], ["H", "2i", 0.0971, 0.3364, 0.1194], ["H", "2i", 0.0333, 0.153, 0.7363], ["H", "2i", 0.1149, 0.0856, 0.15], ["H", "2i", 0.2386, 0.3494, 0.9611], ["H", "2i", 0.3093, 0.9509, -0.027], ["H", "2i", 0.21, 0.2359, 0.7286], ["H", "2i", 0.2971, 0.1665, 0.1289], ["H", "2i", 0.3732, 0.1166, 0.8633], ["Al", "2i", 0.1351, 0.4334, 0.4181], ["Al", "2i", 0.3736, 0.8433, 0.4243], ["Al", "2i", 0.3893, 0.6216, 0.8463], ["C", "2i", 0.0377, 0.263, 0.931], ["C", "2i", 0.1134, 0.1747, 0.8024], ["C", "2i", 0.2098, 0.1431, 0.0715], ["C", "2i", 0.2736, 0.0586, 0.9365], ["P", "2i", 0.1676, 0.6362, 0.6509], ["P", "2i", 0.3811, 0.6208, 0.1745], ["P", "2i", 0.3741, 0.1809, 0.4062], ["O", "2i", 0.0065, 0.3627, 0.3045], ["O", "2i", 0.1631, 0.0374, 0.8553], ["O", "2i", 0.2304, 0.788, 0.5807], ["O", "2i", 0.2167, 0.6073, 0.7995], ["O", "2i", 0.234, 0.5202, 0.5453], ["O", "2i", 0.2239, 0.2578, 0.4386], ["O", "2i", 0.2698, 0.4981, 0.242], ["O", "2i", 0.353, 0.6828, 0.0248], ["O", "2i", 0.3493, 0.0248, 0.369], ["O", "2i", 0.3708, 0.7488, 0.2704], ["O", "2i", 0.4466, 0.1767, 0.5398], ["O", "2i", 0.4545, 0.4405, 0.8565], ["O", "2i", 0.4865, 0.2551, 0.269], ["F", "2i", 0.0249, 0.6087, 0.4161]], "relaxed_in": "r²SCAN+rVV10", "starting_structure": "a measured one from the Crystallography Open Database"}, "values": {"band_gap_eV": 6.77, "gap_type": "indirect, but nearly direct", "valence_top_at": "zone-boundary point k = (0, 0, 0.5)", "conduction_bottom_at": "Γ", "least_direct_gap_eV": 6.78, "least_direct_gap_at": "Γ", "band_gap_with_spin_orbit_eV": 6.77}, "ground_state": {"method": "r²SCAN+rVV10", "program": "dft", "energy_above_hull_meV_per_atom": 83, "band_gap_eV": 5.52, "magnetic_order": "none"}, "notes_on_the_results": {"notes": ["Spin–orbit coupling doesn't change the gap in r²SCAN on this structure, and so is taken not to change HSE06's.", "The remaining notes are on the crystal's structure and ground state.", "The crystal's relaxation moved far from the starting structure."], "on_the_method": {"known_error": "In our tests on 19 crystals other than halides to which it gave over 6 eV, HSE06 missed the measured gap, mostly an edge of absorption, by 0.65 eV on average, and was usually too narrow."}}, "run_times": {"this_property": ["HSE06 single point with band energies (70 atoms, 8 k-points, bands at 4 k-points): 31 s on 32 vCPUs (AMD EPYC).", "r²SCAN single point, 2 runs (70 atoms): 15 s (18 k-points) and 32 s (60 k-points) on 16 vCPUs (AMD EPYC).", "r²SCAN single point with band energies, 2 runs (70 atoms, 18 k-points): 17 s (bands at 14 k-points) and 42 s (bands at 68 k-points) on 16 vCPUs (AMD EPYC).", "r²SCAN+SOC single point with band energies (70 atoms, 18 k-points, with a search for the band edges over many further k-points): 48 s on 16 vCPUs (AMD EPYC).", "Together these used 58 vCPU-minutes.", "Of these, the runs added for a study of the band edges with spin–orbit coupling (methods run: r²SCAN, r²SCAN+SOC) used 41 vCPU-minutes.", "A calculation may also rest on runs that weren't added for it."]}}